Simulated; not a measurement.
{"material": "amorphous Al₀.₆Ca₀.₄O₁.₃ on Ge", "family": "amorphous insulators on silicon, germanium and other cubic channels", "design": {"channel": "Ge", "host": "Al", "guest": "Ca", "share": 0.4, "nitrogen": 0}, "what": "one cell of amorphous Al₀.₆Ca₀.₄O₁.₃", "formula": "Al30Ca20O65", "method": "Quenched from the melt with the learned potential PET-MAD, which also gave the vibrations, and relaxed with its cell in r²SCAN (our DFT code). The gap with vibrations is from one snapshot, so its difference from the gap at rest is noisy. A gap is at Γ. It passes over one filled level for every 20 anions, and up to as many empty ones that are spread over fewer than ten atoms. Our DFT code is version 0.2.0, and VASP is version 6.6.1, in our patched build r10. PET-MAD gives forces in two ways, as the gradient of its energy and by a quicker direct prediction, which needn't agree with it. This cell was quenched with the gradient, and the glasses in the method's own check against measurements with the direct forces. The optical permittivity is from r²SCAN in VASP.", "check_against_measurements": {"summary": "This method failed its check, against internal photoemission from one group on 12 channels and photoemission from seven groups on silicon. Between channels, a change in the insulator's conduction edge over the channel's valence edge was 0.68 eV off (root mean square), where 0.5 was allowed and predicting no change gives 0.70. A change of insulator was 0.69 eV off for electrons, against 0.64, and 0.87 for holes, against 0.92. Without silica, both were about twice as far off as predicting no change. Against internal photoemission, the conduction edges of insulators other than silica lay 0.5 eV too low on silicon, on average, and 0.5 eV too high on germanium. Barriers for holes were 0.7 eV too high on average, and Al₂O₃'s and HfO₂'s on silicon 0.9 to 2.3 eV too high. Nine of the alloy channels weren't compared, SiGe among them. The channel's gap, which the barrier for electrons subtracts, is unchecked, as are the density, the permittivity and the bonds.", "properties": {}}, "caveats": ["By our own rule, a cell is partly crystallised if its cations' strongest Bragg peak is over half a perfect crystal's. Glassy ones have 0.15 to 0.4 of it, and some lie between.", "The hybrid's gaps of these glasses can miss those of real films by about 2 eV either way. Silica's is 9.9 eV against a measured 8.9 (Afanas'ev and Stesmans, 2000)."], "quench_ps": 13.8, "partly_crystallised": false, "density_g_cm3": 2.768, "optical_permittivity_zz": 2.711, "gap_ev": {"r2scan": 3.939, "hse06": 4.976, "dielectric_dependent_pbe0": 6.836, "dielectric_dependent_pbe0_with_vibrations": 6.27}, "cations": {"Al": {"anions_around": 4.033, "median_bond_angstrom": 1.761}, "Ca": {"anions_around": 5.45, "median_bond_angstrom": 2.366}}, "largest_force_left_ev_angstrom": 0.051, "structure_from_learned_potential": {"lattice_angstrom": [[11.687, 0.0, 0.0], [0.0, 11.687, 0.0], [0.0, 0.0, 11.687]], "sites_fractional": [["Al", 0.6681, 0.4949, 0.6558], ["O", 0.6296, 0.1967, 0.6896], ["O", 0.7299, 0.3861, 0.5687], ["O", 0.5491, 0.244, 0.4754], ["O", 0.3321, 0.4814, 0.3398], ["O", 0.2124, 0.7152, 0.756], ["Al", 0.9372, 0.9435, 0.5934], ["Al", 0.922, 0.4213, 0.991], ["O", 0.4084, 0.2825, 0.8097], ["Ca", 0.5533, 0.041, 0.5766], ["O", 0.2178, 0.5699, 0.1609], ["O", 0.0341, 0.8361, 0.6561], ["Ca", 0.8064, 0.3365, 0.792], ["Ca", 0.0048, 0.697, 0.9904], ["Ca", 0.1211, 0.9141, 0.1074], ["O", 0.9413, 0.24, 0.7052], ["O", 0.8476, 0.5508, 0.9675], ["Ca", 0.2217, 0.9976, 0.558], ["Ca", 0.5863, 0.1787, 0.2936], ["O", 0.0874, 0.148, 0.883], ["Al", 0.5432, 0.6744, 0.2881], ["Al", 0.802, 0.6203, 0.8376], ["O", 0.36, 0.3603, 0.5764], ["O", 0.8465, 0.9838, 0.7069], ["Al", 0.7701, 0.61, 0.0877], ["Al", 0.2651, 0.617, 0.856], ["O", 0.7207, 0.9145, 0.8804], ["O", 0.2365, 0.0788, 0.1635], ["O", 0.2426, 0.9459, 0.7483], ["O", 0.0671, 0.2713, 0.252], ["O", 0.7912, 0.9472, 0.2489], ["O", 0.3397, 0.5078, 0.786], ["Ca", 0.2756, 0.124, 0.8075], ["O", 0.6735, 0.7418, 0.3063], ["Al", 0.4179, 0.769, 0.051], ["Al", 0.945, 0.1814, 0.5695], ["O", 0.4705, 0.7642, 0.3858], ["O", 0.4319, 0.4558, 0.1018], ["O", 0.9869, 0.6181, 0.5745], ["Al", 0.3587, 0.5407, 0.206], ["Al", 0.0595, 0.2698, 0.7982], ["O", 0.1537, 0.5764, 0.9439], ["Ca", 0.1637, 0.684, 0.5569], ["O", 0.9971, 0.2846, 0.474], ["O", 0.9622, 0.042, 0.0838], ["O", 0.3192, 0.8767, 0.0788], ["Al", 0.3298, 0.8126, 0.4072], ["Al", 0.3188, 0.0792, 0.2947], ["O", 0.7126, 0.1097, 0.0973], ["O", 0.4509, 0.057, 0.2099], ["Al", 0.137, 0.845, 0.7813], ["Al", 0.9439, 0.2611, 0.3319], ["Al", 0.3173, 0.3727, 0.7237], ["Ca", 0.3916, 0.8161, 0.7226], ["O", 0.8523, 0.59, 0.2062], ["Al", 0.681, 0.7979, 0.9659], ["O", 0.3854, 0.6929, 0.9235], ["O", 0.0559, 0.5399, 0.332], ["Al", 0.8411, 0.06, 0.1663], ["Al", 0.397, 0.2281, 0.5139], ["Al", 0.3578, 0.0194, 0.0906], ["O", 0.6393, 0.0225, 0.4006], ["Al", 0.1348, 0.6521, 0.2632], ["O", 0.437, 0.6776, 0.1738], ["O", 0.2184, 0.7206, 0.3658], ["O", 0.7976, 0.1536, 0.515], ["O", 0.3757, 0.1102, 0.6025], ["O", 0.867, 0.9154, 0.4632], ["O", 0.7911, 0.7694, 0.6475], ["O", 0.5906, 0.886, 0.6725], ["O", 0.6027, 0.4213, 0.7727], ["O", 0.3282, 0.2023, 0.38], ["O", 0.8671, 0.3882, 0.3172], ["O", 0.6392, 0.5463, 0.0692], ["O", 0.31, 0.8163, 0.5557], ["Ca", 0.6454, 0.7589, 0.5147], ["Al", 0.9297, 0.7145, 0.6697], ["O", 0.7976, 0.5255, 0.7248], ["Ca", 0.1879, 0.358, 0.3696], ["Ca", 0.5902, 0.0394, 0.9522], ["Ca", 0.0968, 0.2008, 0.0803], ["O", 0.5854, 0.589, 0.5794], ["O", 0.5534, 0.8448, 0.037], ["Ca", 0.4732, 0.478, 0.4661], ["Ca", 0.865, 0.7741, 0.2725], ["O", 0.7873, 0.757, 0.0622], ["O", 0.8205, 0.3154, 0.0066], ["O", 0.2206, 0.3426, 0.0347], ["O", 0.8553, 0.142, 0.298], ["O", 0.075, 0.867, 0.9163], ["O", 0.6117, 0.3138, 0.1586], ["O", 0.6673, 0.6809, 0.8707], ["O", 0.1894, 0.2979, 0.7322], ["Al", 0.9498, 0.4846, 0.2409], ["Al", 0.1616, 0.4756, 0.0535], ["O", 0.9904, 0.3809, 0.8697], ["O", 0.0149, 0.456, 0.1025], ["Ca", 0.6023, 0.91, 0.2441], ["O", 0.9236, 0.7026, 0.8181], ["Al", 0.6823, 0.2474, 0.5555], ["O", 0.5565, 0.5248, 0.2965], ["Al", 0.5557, 0.2798, 0.791], ["Al", 0.6955, 0.2532, 0.0498], ["Ca", 0.9061, 0.4616, 0.5035], ["Al", 0.7335, 0.885, 0.7299], ["O", 0.4, 0.0888, 0.968], ["O", 0.2961, 0.957, 0.374], ["O", 0.0305, 0.0583, 0.5654], ["O", 0.0516, 0.7512, 0.1838], ["Al", 0.5704, 0.4567, 0.1641], ["Ca", 0.3957, 0.2864, 0.0137], ["O", 0.6088, 0.2368, 0.9264], ["Ca", 0.9454, 0.0125, 0.8864], ["Al", 0.793, 0.0277, 0.3935], ["Ca", 0.5212, 0.5482, 0.9042]]}, "structure_after_r2scan": {"lattice_angstrom": [[11.494, 0.073, -0.099], [0.073, 11.994, -0.169], [-0.099, -0.169, 11.54]], "sites_fractional": [["Al", 0.6638, 0.4882, 0.6575], ["O", 0.6275, 0.196, 0.6903], ["O", 0.7248, 0.3789, 0.5691], ["O", 0.5458, 0.2432, 0.4735], ["O", 0.34, 0.473, 0.3298], ["O", 0.2099, 0.7179, 0.7555], ["Al", 0.9361, 0.9457, 0.593], ["Al", 0.9212, 0.4242, 0.9953], ["O", 0.4036, 0.2858, 0.8089], ["Ca", 0.5544, 0.0379, 0.576], ["O", 0.2204, 0.5727, 0.1563], ["O", 0.0317, 0.8378, 0.6544], ["Ca", 0.8032, 0.3362, 0.7968], ["Ca", 0.0072, 0.7023, 0.9885], ["Ca", 0.1176, 0.9166, 0.1106], ["O", 0.9352, 0.232, 0.7141], ["O", 0.8541, 0.5541, 0.9685], ["Ca", 0.2213, 0.9944, 0.5596], ["Ca", 0.5822, 0.176, 0.2892], ["O", 0.0929, 0.1511, 0.8842], ["Al", 0.5454, 0.6776, 0.2858], ["Al", 0.8035, 0.6173, 0.8368], ["O", 0.3528, 0.3568, 0.5704], ["O", 0.842, 0.981, 0.7076], ["Al", 0.7753, 0.6125, 0.0917], ["Al", 0.2611, 0.6165, 0.8512], ["O", 0.7195, 0.9083, 0.8828], ["O", 0.2341, 0.075, 0.1595], ["O", 0.2424, 0.9463, 0.7525], ["O", 0.0705, 0.2685, 0.2587], ["O", 0.7907, 0.9536, 0.2437], ["O", 0.333, 0.5073, 0.7781], ["Ca", 0.2769, 0.126, 0.8036], ["O", 0.6772, 0.7431, 0.307], ["Al", 0.4158, 0.7688, 0.0495], ["Al", 0.9448, 0.1793, 0.5738], ["O", 0.4738, 0.7728, 0.3824], ["O", 0.4373, 0.4601, 0.0921], ["O", 0.9876, 0.6198, 0.5732], ["Al", 0.3631, 0.5411, 0.2012], ["Al", 0.0589, 0.2687, 0.802], ["O", 0.1515, 0.5736, 0.9402], ["Ca", 0.1672, 0.6805, 0.5517], ["O", 0.9933, 0.2826, 0.4836], ["O", 0.9638, 0.0481, 0.0825], ["O", 0.3166, 0.8771, 0.0737], ["Al", 0.3304, 0.816, 0.4074], ["Al", 0.3171, 0.0736, 0.2931], ["O", 0.714, 0.1171, 0.0946], ["O", 0.4509, 0.0509, 0.2081], ["Al", 0.1365, 0.8474, 0.7814], ["Al", 0.9451, 0.2643, 0.3365], ["Al", 0.3111, 0.3724, 0.72], ["Ca", 0.3918, 0.8183, 0.73], ["O", 0.8578, 0.5943, 0.2138], ["Al", 0.6806, 0.7953, 0.9663], ["O", 0.3837, 0.6906, 0.9207], ["O", 0.0684, 0.5433, 0.3342], ["Al", 0.8418, 0.0644, 0.1662], ["Al", 0.3936, 0.2242, 0.5138], ["Al", 0.3567, 0.0166, 0.0842], ["O", 0.6372, 0.0277, 0.3984], ["Al", 0.1377, 0.6536, 0.2604], ["O", 0.4373, 0.6777, 0.1698], ["O", 0.224, 0.7203, 0.3648], ["O", 0.7969, 0.1493, 0.5175], ["O", 0.3746, 0.1111, 0.6027], ["O", 0.8708, 0.9207, 0.4572], ["O", 0.7881, 0.7705, 0.6414], ["O", 0.5852, 0.8861, 0.6742], ["O", 0.6014, 0.4175, 0.7752], ["O", 0.3269, 0.1973, 0.3764], ["O", 0.8741, 0.3939, 0.3239], ["O", 0.6477, 0.5417, 0.0694], ["O", 0.3113, 0.8189, 0.5573], ["Ca", 0.6345, 0.7479, 0.5196], ["Al", 0.9298, 0.7187, 0.6664], ["O", 0.7979, 0.52, 0.7237], ["Ca", 0.1954, 0.3606, 0.371], ["Ca", 0.5931, 0.0406, 0.9502], ["Ca", 0.1001, 0.2034, 0.0828], ["O", 0.5815, 0.5792, 0.5778], ["O", 0.5514, 0.843, 0.0372], ["Ca", 0.4837, 0.4582, 0.4574], ["Ca", 0.8667, 0.7823, 0.2763], ["O", 0.7889, 0.7546, 0.0646], ["O", 0.8166, 0.3234, 0.0088], ["O", 0.222, 0.3442, 0.0362], ["O", 0.8549, 0.1466, 0.3001], ["O", 0.071, 0.8706, 0.9162], ["O", 0.6092, 0.3159, 0.1625], ["O", 0.6662, 0.6776, 0.87], ["O", 0.1835, 0.2977, 0.7277], ["Al", 0.9543, 0.4888, 0.2489], ["Al", 0.1618, 0.4757, 0.0501], ["O", 0.9905, 0.3794, 0.8742], ["O", 0.0177, 0.4544, 0.1087], ["Ca", 0.5993, 0.9071, 0.2481], ["O", 0.9208, 0.7022, 0.815], ["Al", 0.6804, 0.2424, 0.5563], ["O", 0.5591, 0.5321, 0.2945], ["Al", 0.5526, 0.2803, 0.7915], ["Al", 0.695, 0.2562, 0.0518], ["Ca", 0.9045, 0.4595, 0.5184], ["Al", 0.7321, 0.8826, 0.7303], ["O", 0.401, 0.0877, 0.9652], ["O", 0.2933, 0.9557, 0.3722], ["O", 0.0308, 0.0576, 0.5724], ["O", 0.0535, 0.7534, 0.1843], ["Al", 0.5762, 0.4584, 0.1628], ["Ca", 0.3991, 0.2863, 0.0151], ["O", 0.6045, 0.2367, 0.928], ["Ca", 0.9489, 0.0213, 0.8835], ["Al", 0.793, 0.0322, 0.3924], ["Ca", 0.5197, 0.5474, 0.908]]}, "run_times": ["r²SCAN and HSE06 on the channel's crystal in our DFT code (8 atoms): 44 s on 16 vCPUs (Intel Xeon).", "melt and quench of the insulator on the channel with PET-MAD, 10 runs (249 atoms): 750 to 1,465 s each on 16 vCPUs (AMD EPYC, Intel Xeon).", "r²SCAN relaxation of the stack in our DFT code, 10 runs (249 atoms): 299 to 628 s each on 16 vCPUs (AMD EPYC, Intel Xeon).", "melt, quench and vibrations of the glass with PET-MAD, on its energy's gradient, 6 runs (115 atoms): 3,771 to 4,023 s each on 4 vCPUs (AMD EPYC).", "r²SCAN relaxation of the glass in our DFT code, 6 runs (115 atoms): 104 to 429 s each on 16 vCPUs (AMD EPYC, Intel Xeon).", "levels of the glass in our DFT code, once with HSE06 and twice with dielectric-dependent PBE0, 6 runs (115 atoms): 161 to 285 s each on 16 vCPUs (AMD EPYC, Intel Xeon)."]}